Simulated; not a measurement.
{"formula": "Ba2In4Sn3Ge", "space_group": "P-4m2", "property": "optical response and colour of a metal", "method": {"name": "r²SCAN", "program": "dft", "known_error": "In our tests on 21 metals, its reflectance near 633 nm missed the measured one by 4 percentage points in the median, but by 19 to 28 in copper, TiN and AuAl₂, and in an earlier test by 38 in VN."}, "notes": ["The spectrum is that of independent particles, without local fields or spin–orbit coupling. The free electrons' damping isn't calculated, but taken as 0.1 eV. The transitions between bands are smeared by 0.1 eV, and their lifetimes, which would smooth peaks and dips, are left out.", "A reflectance is a flat surface's at normal incidence, and the colour is that of its mirror reflection in daylight. They and ε are means over polarisations. The film is free-standing and has that mean ε, and the sunlight is AM1.5G. The sphere is far smaller than the wavelength, and a value for a range is a mean over photon energy.", "The lowest plasmon is taken as the first energy at which ε₁ rises through zero with an ε₂ under 2, or under 5 if that zero is sharp. The strongest peak of energy loss can lie far higher. Over 8 eV ε₁ often grazes zero, so the plasmon can be many eV wide, and another zero could have counted. Its energy hasn't been tested against measurement.", "The remaining notes are on the crystal's structure and ground state.", "r²SCAN puts grey tin, the reference for Sn, about 0.1 eV per atom too far below white tin, the metal (against the real difference in Mehl et al., arXiv:2010.07168). So a metal's formation energy can be about 0.1 eV too high for each Sn atom, as our fit to measured intermetallics also finds, with a wide scatter. That changes its energy above the hull only where elemental Sn is a competing phase."], "values": {"unscreened_plasma_energy_of_free_electrons_eV": 5.05, "least_unscreened_plasma_energy_over_polarisations_eV": 1.3, "polarisation_of_plasmon_and_onset": "across c", "lowest_plasmon_eV": 10.92, "interband_onset_eV": null, "reflectance_percent": {"450 nm": 63, "550 nm": 59, "633 nm": 56, "650 nm": 56}, "permittivity_at_633_nm": {"ε1": 4.5, "ε2": 25}, "interband_ε2": {"0.5 eV": 33, "0.75 eV": 26, "1 eV": 16, "1.25 eV": 16, "1.5 eV": 19, "2 eV": 25, "3 eV": 16, "5 eV": 4.9}, "colour_CIELAB": {"L*": 81, "a*": 0, "b*": -4, "C*": 4}, "sunlight_absorbed_by_an_opaque_piece_percent": 39, "daylight_through_a_10_nm_film_percent": 17, "width_of_hyperbolic_range_eV": 0.77, "absorption_of_a_small_sphere_in_water_um2_per_um3": {"400 to 700 nm": 12, "700 to 1350 nm": 5.1}, "mean_interband_ε2_from_800_to_2500_nm": 21}, "structure": {"cell": {"a": 5.286, "c": 10.95}, "sites": [["Ba", "2g", 0, 0.5, 0.2618], ["In", "1a", 0, 0, 0], ["In", "1b", 0.5, 0.5, 0], ["In", "2g", 0, 0.5, 0.6105], ["Sn", "1c", 0.5, 0.5, 0.5], ["Sn", "2g", 0, 0.5, 0.8721], ["Ge", "1d", 0, 0, 0.5]], "relaxed_in": "r²SCAN", "starting_structure": "a calculated one from the Alexandria database"}, "ground_state": {"method": "r²SCAN", "program": "dft", "energy_above_hull_meV_per_atom": 42, "magnetic_order": "none"}, "notes_on_the_results": {"notes": ["The free electrons' plasma energy is 5.05 eV (6.1 across c and 1.3 along c). The plasmon is given for light polarised across c, where the crystal conducts best. With the transitions between bands, the lowest plasmon lies at 10.92 eV, where that polarisation's ε₁ rises through zero and ε₂, with the free electrons' part, is 0.35.", "Up to 8 eV, the mean ε₂ of the transitions between bands has a local peak of 25 at 2.1 eV. For light polarised across c, the ε₂ of the transitions between bands is already over 1 at 0.3 eV, the lowest energy that is looked at, so no onset is given. A clear window, in which it stays under 1 just above the plasmon, is looked for only where the plasmon lies under 5 eV.", "At 633 nm, by axis, ε is −0.93 + 23i across c and 16 + 30i along c.", "The absorption of a small sphere of it in water has no strong, clear peak between 0.5 and 5 eV, but rises to 103 μm² per μm³ by 5 eV. The sphere's plasmon needs ε₁ near −3.5 and a small ε₂.", "From 0.35 eV to 1.12 eV the crystal is hyperbolic: ε₁ is negative for one polarisation and positive for another, and in both larger in size than ε₂. The loss matters least at 0.92 eV, where ε is −37 + 23i across c and 22 + 14i along c. Its lower end is set by the positive ε₁, and just beyond it ε is 17 + 18i along c. Its upper end is set by the negative ε₁, and just beyond it ε is −18 + 19i across c."]}, "run_times": {"this_property": ["r²SCAN single point with independent-particle optics (10 atoms, 192 k-points, 48-point k-mesh for the optics, 160 bands, k·p interpolation between the k-points): 95 s on 4 vCPUs (AMD EPYC)."]}}